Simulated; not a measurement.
{"formula": "SrTi(BO3)2", "space_group": "R-3", "property": "elastic stiffness", "method": {"name": "r²SCAN, from the stresses under strains of about 1% with the atoms relaxed, at 0 K", "program": "dft", "known_error": "In our tests of r²SCAN on semiconductors and insulators without moments, the bulk modulus was typically 6% from the measured one (167 crystals), and the shear modulus 4%, mostly too high (57)."}, "notes": ["The constants are the independent ones, in Voigt's notation, with x along a and y in the plane of a and b.", "The first three moduli are a polycrystal's, as Hill's means of Reuss's and Voigt's bounds, and they give the sound speeds and the Debye temperature. The hydrostatic bulk modulus is a single crystal's, in the limit of zero pressure. The minimum conductivity is Cahill's estimate of what vibrations alone would carry in the same solid fully disordered, at high temperature, and isn't the crystal's.", "An elastically stable crystal can still have unstable vibrations.", "The remaining notes are on the crystal's structure and ground state.", "In a wide-gap oxide of Ti, V, Nb, Ta, Mo or W, the gap in r²SCAN is typically 0 to 15% below the measured edge of absorption, by our tests."], "caution": "Some of these results are doubtful; see the notes after them.", "values": {"bulk_modulus_GPa": 120, "shear_modulus_GPa": 54.2, "young_modulus_GPa": 141, "poisson_ratio": 0.3, "elastically_stable": true, "elastic_constants_GPa": {"C11": 288, "C12": 82.9, "C13": 79.4, "C33": 119, "C44": 36.6, "C14": 17.9, "C15": -19.6}, "density_g_per_cm3": 3.73, "hydrostatic_bulk_modulus_GPa": 108, "bulk_modulus_bounds_GPa": [108, 131], "shear_modulus_bounds_GPa": [43.0, 65.4], "universal_anisotropy_index": 2.8, "bulk_over_shear_modulus": 2.21, "young_moduli_along_x_y_z_GPa": [205, 205, 84.8], "linear_compressibilities_along_x_y_z_per_TPa": [1.25, 1.25, 6.75], "longitudinal_sound_speed_km_per_s": 7.17, "transverse_sound_speed_km_per_s": 3.81, "mean_sound_speed_km_per_s": 4.26, "debye_temperature_K": 566, "minimum_lattice_thermal_conductivity_W_per_m_K": 1.6}, "structure": {"cell": {"a": 4.916, "c": 16.144}, "sites": [["Sr", "3a", 0, 0, 0], ["Ti", "3b", 0, 0, 0.5], ["B", "6c", 0, 0, 0.2352], ["O", "18f", 0.026, 0.4291, 0.9045]], "relaxed_in": "r²SCAN", "starting_structure": "a calculated one, made by putting other elements into a structure from the Materials Project or the Crystallography Open Database and relaxing it with the learned potential PET-OMat"}, "ground_state": {"method": "r²SCAN", "program": "dft", "energy_above_hull_meV_per_atom": 8, "magnetic_order": "none"}, "notes_on_the_results": {"notes": ["The crystal is so anisotropic that its polycrystal's shear modulus, and what follows from that, is only a rough guide."]}, "run_times": {"this_property": ["r²SCAN relaxation in a fixed cell for the elastic constants, 4 runs (10 atoms, 196 k-points, 5 steps): 26 to 60 s each on 4 vCPUs (Intel Xeon), summing to 2.7 min.", "r²SCAN relaxation in a fixed cell for the elastic constants (10 atoms, 196 k-points, 2 steps): 6 s on 16 vCPUs (Intel Xeon).", "Together these used 13 vCPU-minutes."]}}